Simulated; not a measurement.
{"formula": "Co5Ir", "space_group": "C2/m", "property": "orbital make-up of the electronic states", "method": {"name": "r²SCAN, with Löwdin's projections of the states", "program": "our DFT code", "known_error": "In our tests on 61 crystals, our DFT code and VASP agreed within 0.05 eV on a centre and 1 point on a share nine times in ten, but another choice of orbitals often changes a share by 10 to 60% of itself, and typically moves a centre by 0.1 eV, or by 0.3 for an early metal's d and 0.7 for a metal's p."}, "notes": ["Our DFT code projects the states on free atoms' orbitals, made orthogonal by Löwdin's method, and our own script averages over energy, so counts and shares are approximate.", "A shell's centre is the mean energy of the middle 80% of its filled states, over all its element's atoms, and its marks are the means around their 10% and 90% points. Its count includes its share of the bonds, so a formally empty shell has one too.", "Energies are from the Fermi level, and states are counted down to −12 eV. A shell may have gaps between its marks, so its centre is a mean and needn't be a level. Weight in a distant band can pull a mark far out, and the centre too.", "Densities of states are of both spins, and are converged to about 5%, except beside narrow peaks and in dips. Those at the Fermi level are averaged over about 0.1 eV, so beside a steep edge they take in its tail.", "The rest of the states lies in shells that aren't named, such as most elements' outer s, or in no orbital, as between the atoms. Most metals' empty p shells aren't projected on, so their neighbours' counts and shares take in part of that weight.", "These states are calculated without spin–orbit coupling, which would split Ir 5d.", "The remaining notes are on the crystal's structure and ground state.", "r²SCAN puts the magnetic metals Cr, Fe and Co too low in energy beside many of their compounds, so one that has been made can seem unstable, most of all where that element is among its competing phases.", "The magnetic orders were compared without spin–orbit coupling, which is strong on Ir, and can change which is lowest.", "r²SCAN can give a metal moments that are too large, or that the real one lacks, and can choose the wrong order."], "values": {"filled_shells": {"Co 3d": {"electrons_per_atom": 7.7, "centre_eV": -3.3, "lower_mark_eV": -5.4, "upper_mark_eV": -1.2}, "Ir 5d": {"electrons_per_atom": 8.1, "centre_eV": -3.63, "lower_mark_eV": -6.1, "upper_mark_eV": -1.0}}, "states_at_the_fermi_level_per_eV_per_atom": 0.86, "mean_states_per_eV_per_atom_in_ranges_from_the_fermi_level": {"−1.5 to 0 eV": 0.72, "−0.3 to 0 eV": 0.8, "0 to 0.3 eV": 0.97, "0 to 1.5 eV": 1.26}, "shares_at_the_fermi_level_percent": {"Co 3d": 79, "Ir 5d": 11, "the rest": 9}, "states_at_the_fermi_level_per_eV_per_atom_of_its_element": {"Co 3d": 0.82, "Ir 5d": 0.58}}, "structure": {"cell": {"a": 9.059, "b": 2.834, "c": 5.769, "beta": 108.41}, "sites": [["Co", "2a", 0, 0, 0], ["Co", "4i", 0.3236, 0, 0.6739], ["Co", "4i", 0.3316, 0, 0.1523], ["Ir", "2c", 0, 0, 0.5]], "relaxed_in": "r²SCAN", "starting_structure": "a calculated one from the Alexandria database"}, "ground_state": {"method": "r²SCAN", "program": "our DFT code", "energy_above_hull_meV_per_atom": 10, "magnetic_order": "ferromagnetic"}, "notes_on_the_results": {"notes": ["Within 1.5 eV of the Fermi level the density of states, per eV and atom and averaged over about 0.1 eV, is highest (1.91) at +1.10 eV. It stays above half of that from +0.18 to +1.28 eV. Within 1.5 eV of the Fermi level it is lowest (0.48) at the upper end of that range.", "The remaining notes are on the crystal's structure and ground state.", "The crystal's relaxation began in space group Cm with 6 atoms in the primitive cell, and ended within 0.03 Å of the higher symmetry of space group C2/m."]}, "run_times": {"this_property": ["Our DFT code, r²SCAN single point with density of states (6 atoms, 1,183 k-points, 6,912-point k-mesh for the density of states, spin-polarised): 93 s on 16 vCPUs (AMD EPYC)."]}}